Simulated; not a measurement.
{"formula": "Ba4IrAg", "space_group": "C2/c", "property": "plasma frequency and Fermi velocity", "method": {"name": "r²SCAN", "program": "The DFT code and BoltzTraP2 26.3.1", "known_error": "In our tests on 28 metals, its plasma frequencies missed the measured ones by 13% in the median and were mostly too high, most of all in the magnets Fe and FeSn, at 1.7 and 2.6 times the measured."}, "notes": ["BoltzTraP2 interpolated the bands from 6679 irreducible k-points. The sums over the Fermi surface are at 300 K, without spin–orbit coupling. The plasma frequency is Drude's, unscreened. All electrons are taken to have one mean free path λ, which isn't calculated. Correlations that make electrons heavier are left out."], "structure": {"cell": {"a": 10.238, "b": 16.432, "c": 7.79, "beta": 128.11}, "sites": [["Ba", "8f", 0.166, 0.2112, 0.174], ["Ba", "8f", 0.2359, 0.0354, 0.7287], ["Ir", "4e", 0, 0.0901, 0.25], ["Ag", "4e", 0, 0.6262, 0.25]], "relaxed_in": "r²SCAN", "starting_structure": "a calculated one from the Alexandria database"}, "values": {"plasma_frequency_eV": 1.24, "rms_fermi_velocity_1e5_m_per_s": 2.66, "resistivity_times_mean_free_path_1e-16_ohm_m2": 91.2, "lowest_plasma_frequency_eV": 1.19, "highest_plasma_frequency_eV": 1.32, "resistivity_times_mean_free_path_along_best_axis_1e-16_ohm_m2": 77.8, "resistivity_times_mean_free_path_along_worst_axis_1e-16_ohm_m2": 104}, "ground_state": {"method": "r²SCAN", "program": "dft", "energy_above_hull_meV_per_atom": 38, "magnetic_order": "none"}, "notes_on_the_results": {"notes": ["The plasma frequency is 1.32 eV at 11° from the normal to the ab plane, 1.20 at 11° from a and 1.19 along b, with a root mean square of 1.24. On their own k-mesh, these sums have 0.36 states per eV and atom at the Fermi level.", "The resistivity times λ is 77.8 × 10⁻¹⁶ Ω m² at 18° from the normal to the ab plane, 95.7 at 18° from a and 104 along b, with a harmonic mean of 91.2."]}, "run_times": {"this_property": ["r²SCAN single point with band energies, 16 runs (12 atoms, 90 k-points): from 17 s (bands at 54 k-points) to 1.8 min (bands at 1,336 k-points) on 16 vCPUs (AMD EPYC), summing to 19 min.", "BoltzTraP2, band interpolation and Boltzmann transport, 5 runs (12 atoms, 8 bands): from 2 s (54 irreducible k-points) to 29 s (2,347 irreducible k-points) on 4 vCPUs (AMD EPYC), summing to 41 s.", "BoltzTraP2, band interpolation and Boltzmann transport (12 atoms, 8 bands, 6,679 irreducible k-points): 1.8 min on 32 vCPUs (AMD EPYC).", "Together these used 6.0 vCPU-hours."]}}